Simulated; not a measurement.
{"formula": "Sr2Ca2Bi2O", "space_group": "I4/mmm", "property": "effective masses", "method": {"name": "r²SCAN+rVV10 without spin–orbit coupling or phonons, as the bare bands' conductivity masses, averaged over each edge's carriers at 300 K", "program": "The DFT code and BoltzTraP2 26.3.1", "known_error": "Without spin–orbit coupling, masses in compounds of Tl, Pb, Bi, Po or At can be far off, and in our tests on two lead chalcogenides were about four times the measured ones or more."}, "notes": ["A carrier's mass is the harmonic mean over directions.", "The distance to the next band is the least at one k-point, among the states within 0.1 eV of the edge.", "Spin–orbit coupling on its heavy atoms can change the masses markedly.", "Coordinates of k are in the reciprocal axes of the conventional cell.", "The remaining notes are on the crystal's structure and ground state.", "Without spin–orbit coupling, the gap in r²SCAN+rVV10 of a compound of Pb, Bi or Po can be far wider than the real one, as it is in PbTe and Bi₂Te₃.", "With spin–orbit coupling a gap in r²SCAN+rVV10 is usually too narrow, so it needn't be nearer the real one than the gap without."], "structure": {"cell": {"a": 4.817, "c": 17.079}, "sites": [["Sr", "4e", 0, 0, 0.1641], ["Ca", "4c", 0, 0.5, 0], ["Bi", "4e", 0, 0, 0.3653], ["O", "2a", 0, 0, 0]], "relaxed_in": "r²SCAN+rVV10", "starting_structure": "a calculated one, made by putting other elements into a structure from the Materials Project or the Crystallography Open Database and relaxing it with the learned potential PET-OMat"}, "values": {"electron_mass_mₑ": 0.22, "electron_masses_by_direction_mₑ": {"in the ab plane": 0.16, "along c": 1.0}, "electron_density_of_states_mass_mₑ": 0.28, "effective_density_of_conduction_states_at_300_K_per_cm3": 3.8e+18, "conduction_bottom_at": "zone-boundary point k = (0, 0, 1)", "distance_to_the_next_conduction_band_eV": 0.74, "hole_mass_mₑ": 0.34, "hole_masses_by_direction_mₑ": {"in the ab plane": 0.24, "along c": 2.0}, "hole_density_of_states_mass_mₑ": 0.81, "effective_density_of_valence_states_at_300_K_per_cm3": 1.8e+19, "valence_top_at": "Γ", "distance_to_the_next_valence_band_eV": 0.0}, "ground_state": {"method": "r²SCAN+rVV10", "program": "dft", "energy_above_hull_meV_per_atom": 0, "magnetic_order": "none"}, "notes_on_the_results": {"notes": ["Two bands meet at the valence top."]}, "run_times": {"this_property": ["r²SCAN+rVV10 single point with band energies, 2 runs (7 atoms, 75 k-points): 9 s (bands at 38 k-points) and 12 s (bands at 72 k-points) on 4 vCPUs (AMD EPYC).", "r²SCAN+rVV10 single point with band energies, 4 runs (7 atoms, 75 k-points): from 7 s (bands at 134 k-points) to 9 s (bands at 320 k-points) on 16 vCPUs (AMD EPYC), summing to 31 s.", "BoltzTraP2, band interpolation and Boltzmann transport (7 atoms, 4 bands, 463 irreducible k-points): 11 s on 4 vCPUs (Intel Xeon).", "Together these used 10 vCPU-minutes."]}}